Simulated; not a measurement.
{"formula": "CaPaV2O8", "space_group": "I-4m2", "property": "band gap", "method": {"name": "HSE06, without phonons or spin–orbit coupling", "program": "dft", "known_error": "In our tests on seven magnetic oxides of Ti or V, HSE06's gap was 0.9 to 2.2 eV wider than the measured one."}, "notes": ["The least direct gap is taken within one spin.", "Spin–orbit coupling, which is left out, may narrow this gap, as it does those of UO₃'s forms by 0.4 to 1.0 eV (Wei et al., 2025).", "Without it, HSE06's gaps for four of those are 0.3 to 1.3 eV wider than the measured ones.", "HSE06's band edges were sought on its k-mesh, at points where the ground state's bands lie at or near their edges, and where its own levels pointed to a narrower gap. So a place that symmetry doesn't fix is usually taken from those bands, and is only rough.", "HSE06 can hold up moments and open a false gap in a compound that is really a metal, as many with one d electron or a mixed valence are.", "HSE06 with spin–orbit coupling isn't set up here for magnets.", "Coordinates of k are in the reciprocal axes of the conventional cell.", "The remaining notes are on the crystal's structure and ground state.", "Few compounds of Pa have been made, so a missing competing phase is likelier than usual.", "Without a U, r²SCAN can turn an insulating oxide or halide with moments into a metal.", "r²SCAN can give a metal moments that are too large, or that the real one lacks, and can choose the wrong order."], "caution": "The crystal's structure or ground state is in some doubt; see the notes after the results.", "values": {"band_gap_eV": 1.28, "gap_type": "indirect", "valence_top_at": "zone-boundary point k = (1, 0, 0)", "conduction_bottom_at": "near k = (0, 0, 0.37)", "least_direct_gap_eV": 1.54, "least_direct_gap_at": "zone-boundary point k = (1, 0, 0)", "band_gap_with_spin_orbit_eV": null, "sizes_of_the_largest_moments_within_atomic_spheres_μB": {"V": 0.68}}, "structure": {"cell": {"a": 7.126, "c": 6.385}, "sites": [["Ca", "2a", 0, 0, 0], ["Pa", "2c", 0, 0.5, 0.25], ["V", "2b", 0, 0, 0.5], ["V", "2d", 0, 0.5, 0.75], ["O", "8i", 0.1957, 0, 0.6677], ["O", "8i", 0.3204, 0, 0.0731]], "relaxed_in": "r²SCAN", "starting_structure": "a calculated one from the Alexandria database"}, "ground_state": {"method": "r²SCAN", "program": "dft", "energy_above_hull_meV_per_atom": 22, "band_gap_eV": 0.0, "band_gap_with_spin_orbit_eV": 0.0, "magnetic_order": "ferromagnetic"}, "notes_on_the_results": {"notes": ["Both edges belong to the majority spin.", "The structure was relaxed as a metal's, since r²SCAN leaves it no gap.", "The remaining notes are on the crystal's structure and ground state.", "The V ions lie on a symmetry axis and, by a rough count from the net moment, may have their d level partly filled, and no run started from a Jahn–Teller distortion that alternates from ion to ion. So r²SCAN could have missed a gap that needs such a distortion, or an order of the orbitals or charges.", "The ground state's Fermi level lies about 0.3 eV above a gap of about 2.9 eV, with 1 electron between them for every 12 atoms."]}, "run_times": {"this_property": ["HSE06 single point with band energies, 2 runs (12 atoms, 5×5×5 k-mesh, spin-polarised): 2.5 min (bands at 3 k-points) and 4.1 min (bands at 6 k-points) on 16 vCPUs (AMD EPYC)."]}}